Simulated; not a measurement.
{"formula": "BaLaZrN3", "space_group": "P2_1/m", "property": "band gap", "method": {"name": "HSE06, without phonons or spin–orbit coupling, but for the values that name the coupling", "program": "dft", "known_error": "In our tests on 150 semiconductors to which it gave 1 to 4 eV, HSE06 missed the measured gap by 0.3 eV on average, and was up to about 1 eV too narrow in ionic ones."}, "structure": {"cell": {"a": 6.348, "b": 3.802, "c": 9.007, "beta": 102.67}, "sites": [["Ba", "2e", 0.137, 0.25, 0.186], ["La", "2e", 0.7413, 0.25, 0.4581], ["Zr", "2e", 0.3802, 0.25, 0.8538], ["N", "2e", 0.0802, 0.25, 0.6659], ["N", "2e", 0.5469, 0.25, 0.6775], ["N", "2e", 0.6824, 0.25, 0.0534]], "relaxed_in": "r²SCAN", "starting_structure": "a calculated one from the Alexandria database"}, "values": {"band_gap_eV": 1.73, "gap_type": "direct", "valence_top_at": "Γ", "conduction_bottom_at": "Γ", "least_direct_gap_eV": 1.73, "band_gap_with_spin_orbit_eV": 1.73}, "ground_state": {"method": "r²SCAN", "program": "dft", "energy_above_hull_meV_per_atom": 54, "band_gap_eV": 1.17, "magnetic_order": "none"}, "notes_on_the_results": {"notes": ["Spin–orbit coupling doesn't change the gap in r²SCAN on this structure, and so is taken not to change HSE06's."]}, "run_times": {"this_property": ["HSE06 single point with band energies (12 atoms, 72 k-points, bands at 3 k-points): 21 s on 16 vCPUs (AMD EPYC).", "r²SCAN+SOC single point with band energies (12 atoms, 48 k-points, with a search for the band edges over many further k-points): 20 s on 16 vCPUs (AMD EPYC).", "Together these used 11 vCPU-minutes.", "Of these, the runs added for a study of the band edges with spin–orbit coupling (methods run: r²SCAN+SOC) used 5.3 vCPU-minutes.", "A calculation may also rest on runs that weren't added for it."]}}